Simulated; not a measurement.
{"formula": "Rb2KAt3", "space_group": "P-3m1", "property": "electric field gradients and quadrupole couplings", "method": {"name": "r²SCAN+rVV10", "program": "dft", "known_error": "In our tests on 74 crystals, 83 quadrupole couplings of various elements lay typically 10% from the measured ones, and within 25% four times in five, though small ones can be far off."}, "notes": ["The gradients are for atoms at rest. Vzz is the tensor's principal value of largest size. A coupling is the size of eQVzz/h, for the isotope's tabulated quadrupole moment Q (Stone, IAEA, INDC(NDS)-0833, 2021). A site's number counts its element's sites in the structure's order.", "Spin–orbit coupling is left out, which can move the gradients at and beside At. In our tests it moved some heavy elements' by next to nothing, and Bi's in Bi₂Se₃ by over half.", "We haven't compared a gradient at At1 and At2 with measurement, so the known error doesn't cover it.", "The remaining notes are on the crystal's structure and ground state.", "Nearly all the compounds of At from which the hull is built are copies of like elements' compounds, so a missing competing phase is likelier than usual.", "Spin–orbit coupling, left out unless a result names it, is strong in At. In our r²SCAN tests it raised four astatides' formation energies by 0.2 eV per At atom, lowered KAtF₄'s by as much, and narrowed the astatides' gaps by up to 0.9 eV.", "The gap in r²SCAN+rVV10 is typically 20 to 30% too narrow, by our tests.", "With spin–orbit coupling a gap in r²SCAN+rVV10 is usually too narrow, so it needn't be nearer the real one than the gap without."], "structure": {"cell": {"a": 5.209, "c": 12.79}, "sites": [["Rb", "2d", "1/3", "2/3", 0.3284], ["K", "1a", 0, 0, 0], ["At", "1b", 0, 0, 0.5], ["At", "2d", "1/3", "2/3", 0.8435]], "relaxed_in": "r²SCAN+rVV10", "starting_structure": "a guess, made by putting other elements into another crystal's structure, with its cell estimated from like compounds, by learned potentials and a fit to DFT's volumes"}, "values": {"sites": {"Rb": {"Vzz_1e21_V_per_m2": -0.33, "asymmetry": 0.0, "isotope": "87Rb", "quadrupole_coupling_size_MHz": 1.05, "highest_NQR_line_MHz": 0.526}, "K": {"Vzz_1e21_V_per_m2": 0.23, "asymmetry": 0.0, "Vzz_axis": "along c", "isotope": "39K", "quadrupole_coupling_size_MHz": 0.33, "highest_NQR_line_MHz": 0.165}, "At1": {"Vzz_1e21_V_per_m2": 2.22, "asymmetry": 0.0}, "At2": {"Vzz_1e21_V_per_m2": -1.21, "asymmetry": 0.0}}}, "ground_state": {"method": "r²SCAN+rVV10", "program": "dft", "energy_above_hull_meV_per_atom": 1, "magnetic_order": "none"}, "run_times": {"this_property": ["r²SCAN+rVV10 single point with electric field gradients (6 atoms, 144 k-points): 42 s on 4 vCPUs (Intel Xeon)."]}}